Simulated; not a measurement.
{"formula": "CsSnSe3", "space_group": "P-1", "property": "quasiparticle band gap", "method": {"name": "G₀W₀ from r²SCAN, without phonons or spin–orbit coupling, but for the values that name the coupling", "program": "dft", "known_error": "In our tests on 16 semiconductors with heavy atoms, none an oxide, G₀W₀ from r²SCAN missed the measured band gap by 0.2 eV on average without spin–orbit coupling, and by 0.13 with it."}, "notes": ["For the gap with spin–orbit coupling, each band edge is moved as the coupling moves it in r²SCAN.", "The DFT code gives the quasiparticle levels, and our own scripts extrapolate them in plane waves and k-points and interpolate them onto a denser mesh of k-points.", "Coordinates of k are in the reciprocal axes of the conventional cell."], "values": {"band_gap_eV": 2.23, "gap_type": "indirect", "valence_top_at": "zone-boundary point k = (0.5, −0.5, 0)", "conduction_bottom_at": "zone-boundary point k = (0, 0.5, 0)", "least_direct_gap_eV": 2.52, "least_direct_gap_at": "zone-boundary point k = (0, 0.5, 0)", "numerical_error_eV": 0.06, "quasiparticle_weight_at_valence_top": 0.75, "quasiparticle_weight_at_conduction_bottom": 0.78, "gap_between_the_same_states_in_r²SCAN_eV": 1.34, "gap_between_the_same_states_with_bare_exchange_eV": 7.5, "band_gap_with_spin_orbit_eV": 2.23, "least_direct_gap_with_spin_orbit_eV": 2.49}, "structure": {"cell": {"a": 7.13, "b": 7.112, "c": 8.08, "alpha": 93.55, "beta": 115.83, "gamma": 109.27}, "sites": [["Cs", "2i", 0.231, 0.1892, 0.3693], ["Sn", "2i", 0.2236, 0.5143, 0.9271], ["Se", "2i", 0.1851, 0.6228, 0.6148], ["Se", "2i", 0.228, 0.6986, 0.2115], ["Se", "2i", 0.3358, 0.2091, 0.9476]], "relaxed_in": "r²SCAN+rVV10", "starting_structure": "a calculated one from the Materials Project"}, "ground_state": {"method": "r²SCAN+rVV10", "program": "dft", "energy_above_hull_meV_per_atom": 0, "band_gap_eV": 1.33, "band_gap_with_spin_orbit_eV": 1.33, "magnetic_order": "none"}, "notes_on_the_results": {"notes": ["G₀W₀ starts from r²SCAN without rVV10, whose gap on this structure is 1.34 eV.", "On 18 k-points, with the screening and the empty bands cut off at 100 eV, G₀W₀'s gap is an unconverged 2.28 eV. Extrapolating the mesh, from 8 and 18 points, changes that by −0.02 eV. Extrapolating the basis, by runs with harder PAW files and cutoffs of up to 260 eV on a coarser mesh, and by a remainder that is fitted to higher cutoffs in small cells, changes it by −0.02 eV. An edge lies between the mesh's points, where the correction is interpolated. The numerical error is about ±0.06 eV, mostly from the basis.", "Spin–orbit coupling changes r²SCAN's gap by under 0.02 eV."]}, "run_times": {"this_property": ["G₀W₀@r²SCAN quasiparticle energies with their ground state, 4 runs (10 atoms): from 12 s (2 k-points, 838 bands, 100 eV screening cutoff) to 61 s (2 k-points, 1,705 bands, 165 eV screening cutoff) on 4 vCPUs, summing to 2.7 min.", "G₀W₀@r²SCAN quasiparticle energies with their ground state, 2 runs (10 atoms): 24 s (18 k-points, 838 bands, 100 eV screening cutoff) and 70 s (2 k-points, 3,295 bands, 260 eV screening cutoff) on 16 vCPUs (AMD EPYC).", "r²SCAN+rVV10 single point with band energies (10 atoms, 36 k-points, bands at 8 k-points): 10 s on 4 vCPUs (AMD EPYC 9R45).", "r²SCAN single point, 2 runs (10 atoms): 12 s (36 k-points) and 38 s (144 k-points) on 4 vCPUs (Intel Xeon 6975P-C).", "r²SCAN single point with band energies, 3 runs (10 atoms, 36 k-points): from 12 s (bands at 15 k-points) to 54 s (bands at 146 k-points) on 4 vCPUs (Intel Xeon), summing to 1.9 min.", "r²SCAN+SOC single point with band energies (10 atoms, 36 k-points, with a search for the band edges over many further k-points): 3 s on one H100 GPU.", "Together these used 47 vCPU-minutes and 3 s of an H100."]}}